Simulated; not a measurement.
{"step": "TiCpCl2* → TiCpCl* + Cl*", "abbreviations": {"Cp": "cyclopentadienyl, C5H5"}, "face": "C49-TiSi₂(021)", "about": "Part of a network of reactions for the thermal atomic layer deposition of TiSi2 on itself. The slab was cut from the crystal at rev-vdW-DF2's lattice (a = 3.537, b = 13.585, c = 3.572 Å), and is 8.6 Å thick, with its lowest 56% of atoms held and Si outermost. In rev-vdW-DF2 it had the lowest surface energy, by only 0.1%, of 34 endings of 9 low-index faces that aren't polar, each in its smallest cell, at chemical potentials midway between those of the film's equilibria with its two neighbouring solids. In rev-vdW-DF2's tests of this slab with Cl, CO and an adatom, a finer k-mesh than the energies' moved an energy of adsorption by up to 0.010 eV (0.7%), a wider cell (where the site was the same) by 0.01 eV (0.8%), and more held layers by 0.04 eV (3.3%), where the percentages are of those energies' mean size. By rev-vdW-DF2's static energies this ending would take up more Si even at the film's Si-poor limit, so a lone fragment here binds to a face that would probably be partly covered. The solid TiSi2 of a cycle's reactions is the usual form, against which this one's static energy is -0.015 eV an atom in rev-vdW-DF2. The film is taken to be this form of the crystal, though it may grow in another, or be amorphous.", "method": "Plane-wave PAW DFT in our DFT code. rev-vdW-DF2 made the structures and vibrations, from starts that learned potentials proposed, and r²SCAN+rVV10, optB88-vdW and RPBE are single points on those structures. optB88-vdW is close kin to rev-vdW-DF2, so their agreement shows little, and RPBE has no dispersion, so it binds large fragments too weakly. A star marks what is adsorbed. Each fragment is alone in its cell on a clean face, where a film that grows is crowded and rough. Energies are electronic, with no zero-point energy unless they say so. The slab is Ti30Si60, with its lowest 50 atoms held, in a cell of 1.36 nm² by 27.5 Å, with a dipole correction. Its k-mesh is 2×2 shifted for structures and 3×3 for energies, which are extrapolated from a Gaussian smearing of 0.2 eV. Each energy had a search for lower electronic states. rev-vdW-DF2's also tested for a magnet, and the other methods have spin only where it found one. Wavenumbers are with the slab held still, so by the reduced mass the stretch of a bond to one of its atoms is too low, by up to about half where that atom is much the lighter. Reactants and products are each at their lowest found, and apart, from runs that aren't among those timed here. Atoms count as bonded within 1.22 times the sum of their covalent radii plus 0.1 Å, and hollows of different stacking aren't told apart.", "search": "The learned potential PET-MAD began 18 scans and 40 guesses with the bonds half made, and refined the lowest, which it also tried at 24 other places. Another learned potential climbed from 32 copies of the lowest tops. DFT tried 2 of the lowest paths, and a lower one may exist. Moves between sites and conformers are taken to be faster than the step. One calculator jumped between all these structures, which is the likely cause of any warning on its trajectory's energy.", "known_errors": ["Against 15 barriers of small molecules on Ru, Rh, Ir and NiAl, derived from measurements (three are those of functionals that match molecular beams, one of them RPBE), the mean absolute error was 0.41 eV (46% of the mean size) in rev-vdW-DF2, 0.50 (55%) in r²SCAN+rVV10, 0.35 (39%) in optB88-vdW and 0.16 (18%) in RPBE. On average rev-vdW-DF2 put the 7 from the gas 0.56 eV (77%) too low, the 5 splittings on the surface 0.29 eV (31%) too low and the 3 recombinations 0.28 eV (22%) too high. In rev-vdW-DF2, 29 differences between them of over 0.2 eV (0.87 on average) were 58% off, and 86% had the right sign. So rev-vdW-DF2 missed our pass mark (0.2 eV and 25%, with differences under 50% off and 85% right in sign). RPBE met it. Trends between faces are barely tested. No measured case had a halogen, a precursor or a large ligand, or was on Mo or a silicide.", "In all 26 whole reactions that were checked against tabulated enthalpies (of metal halides, carbonyls and RuO₄), all four methods put the way from the gaseous precursor to the film too far uphill, by a mean 1.6 to 1.9 eV a molecule (47% to 57% of the mean size). Their spread doesn't show this error, and how it's shared among the steps is unknown.", "A random 162 steps were searched again on PET-MAD alone, about three times as hard and from another seed. In rev-vdW-DF2 its top was over 0.1 eV lower (about 14% of a typical barrier) in 24, and that much higher in 11. Only 10 of the lower ones were converged saddles that lead to the products, and those were at most 0.5 eV lower.", "As a test of the program alone, VASP made r²SCAN+rVV10 single points on the same structures for 1099 steps of smaller fragments without spin. Its barriers differed from our DFT code's by a mean 0.004 eV (0.6% of their mean size), and by at most 0.03."], "outcome": "The top is a saddle that was converged on DFT's forces, with a negative curvature along its mode. DFT relaxations from its two sides gave the structures before and after it. Those could stop at 0.05 eV/Å, so either may be a shelf and no true minimum.", "top_above_the_reactants_eV": {"rev-vdW-DF2": 1.06, "r²SCAN+rVV10": 1.01, "optB88-vdW": 1.13, "RPBE": 0.61, "range": "0.52 eV, 55% of their mean size (0.12 eV without RPBE)"}, "reaction_energy_eV": {"rev-vdW-DF2": -0.1, "r²SCAN+rVV10": -0.15, "optB88-vdW": -0.02, "RPBE": -0.1, "range": "0.13 eV, of values near zero (0.13 eV without RPBE)", "signs": "too near zero to tell"}, "rates": {"about": "By transition-state theory, at kT/h over the highest in free energy of the top and the two sides, with no tunnelling, diffusion or count of equivalent paths. Where two fragments meet, a constant is per site, and is to be multiplied by both coverages. The adsorbate's atoms vibrate harmonically on a rigid slab, with imaginary modes and those under 50 cm⁻¹ raised to that, which understates the entropy of what is loosely bound.", "°C": [200, 300, 400], "forward": {"rev-vdW-DF2_zero_point_change_to_the_top_eV": -0.02, "rev-vdW-DF2_prefactor_over_the_top_at_300_°C_per_s": "1.7e+13", "log10_rate_constant_per_s": {"rev-vdW-DF2": [2.2, 4.1, 5.5], "r²SCAN+rVV10": [2.7, 4.6, 5.9], "optB88-vdW": [1.4, 3.5, 5.0], "RPBE": [7.0, 8.1, 8.9], "range": [5.6, 4.6, 3.9], "range_without_RPBE": [1.3, 1.1, 0.9]}}, "backward": {"rev-vdW-DF2_zero_point_change_to_the_top_eV": -0.03, "rev-vdW-DF2_prefactor_over_the_top_at_300_°C_per_s": "1.8e+13", "log10_rate_constant_per_s": {"rev-vdW-DF2": [1.1, 3.3, 4.8], "r²SCAN+rVV10": [1.1, 3.3, 4.8], "optB88-vdW": [1.2, 3.4, 4.9], "RPBE": [5.9, 7.2, 8.2], "range": [4.8, 3.9, 3.4], "range_without_RPBE": [0.1, 0.1, 0.1]}}}, "in_rev-vdW-DF2": {"apart": {"TiCpCl2*": "Ti to 2 Si and 2 Ti; Cl to 2 Ti (×2)", "TiCpCl*": "Ti to 3 Si and 3 Ti; Cl to 2 Ti", "Cl*": "Cl to 1 Si and 1 Ti"}, "along_the_path": {"before": {"eV_against_the_top_on_the_structures_mesh": -0.01, "parting_Ti1–Cl12_Å": 2.75, "bonded": "Ti to 2 Si and 1 Ti; Cl to 1 Si (×2)"}, "top": {"eV_against_the_top_on_the_structures_mesh": 0.0, "parting_Ti1–Cl12_Å": 3.03, "bonded": "Ti to 3 Si and 1 Ti; Cl to 1 Si (×2)"}, "after": {"eV_against_the_top_on_the_structures_mesh": -0.24, "parting_Ti1–Cl12_Å": 3.94, "bonded": "Ti to 3 Si and 1 Ti; Cl to 1 Si and 1 Ti; Cl to 1 Si"}}, "at_the_top": {"bonds_to_the_slab_Å": {"Ti1–Si(s)": [2.56, 2.63, 3.17], "Ti1–Ti(s)": [2.95], "Cl12–Si(s)": [2.17], "Cl13–Si(s)": [2.2]}, "own_bonds_Å": {"Ti1–C2": 2.36, "Ti1–C4": 2.36, "C2–C4": 1.42, "Ti1–C6": 2.37, "C4–C6": 1.42, "Ti1–C8": 2.38, "C6–C8": 1.42, "Ti1–C10": 2.37, "C2–C10": 1.42, "C8–C10": 1.42, "Ti1–Cl13": 2.67}, "bader_charge_e": -0.49, "bader_charges_e": {"Ti1": 1.37, "C2": -0.14, "C4": -0.14, "C6": -0.13, "C8": -0.14, "C10": -0.14, "Cl12": -0.74, "Cl13": -0.73}, "work_function_eV": {"clean": 4.95, "with_it": 4.32}, "d_band_centre_of_the_bonded_atoms_when_clean_eV": 1.01, "largest_move_of_a_slab_atom_Å": 0.4, "wavenumbers_cm-1": "55i 41 54 66 70 98 130 143 157 174 263 280 307 330 368 588 591 794 806 813 823 826 888 895 997 1007 1051 1051 1116 1248 1356 1357 1417 1424 3123 3137 3144 3149 3159", "structure_Å": "Ti1 0.00 0.00 1.49; C2 -1.64 0.03 3.18; H3 -2.57 0.60 3.08; C4 -0.43 0.51 3.75; H5 -0.25 1.52 4.11; C6 0.51 -0.55 3.73; H7 1.54 -0.50 4.09; C8 -0.11 -1.69 3.15; H9 0.33 -2.67 3.03; C10 -1.44 -1.33 2.81; H11 -2.18 -1.98 2.35; Cl12 0.23 3.02 1.60; Cl13 2.59 0.63 1.69; Ti(s) 0.09 0.21 -1.45; Si(s) 2.47 0.30 -0.48; Si(s) -2.20 0.31 0.08; Si(s) 0.49 -2.09 0.09; Si(s) -0.20 2.58 -0.48"}}, "doubts": ["Some of these results are doubtful; see the notes after them."], "notes_on_the_results": {"doubts": ["TiCpCl2* moves an atom of the slab by 1.26 Å, so it doesn't simply lie on the face as that was cut.", "TiCpCl* moves an atom of the slab by 1.51 Å, so it doesn't simply lie on the face as that was cut."]}, "run_times": ["a search for a fragment's poses with the learned potential PET-MAD (103 atoms): 673 s on 16 vCPUs (AMD EPYC).", "a search for a step's saddles with the learned potential PET-MAD (103 atoms): 849 s on 16 vCPUs (AMD EPYC).", "rev-vdW-DF2 search for a saddle and its ends in our DFT code, with the learned potential PET-MAD choosing the steps (103 atoms): 1,101 s on 16 vCPUs (Intel Xeon).", "rev-vdW-DF2 relaxation of a slab in our DFT code (90 atoms): 52 s on 16 vCPUs (Intel Xeon).", "rev-vdW-DF2 single point on a slab in our DFT code, with a search for lower electronic states, 3 runs (90 to 103 atoms): 22 to 944 s each on 16 vCPUs (AMD EPYC, Intel Xeon).", "r²SCAN+rVV10 single point on a slab in our DFT code, with a search for lower electronic states, 2 runs (90 to 103 atoms): 124 to 331 s each on 16 vCPUs (AMD EPYC, Intel Xeon).", "optB88-vdW single point on a slab in our DFT code, with a search for lower electronic states, 2 runs (90 to 103 atoms): 68 to 172 s each on 16 vCPUs (Intel Xeon).", "RPBE single point on a slab in our DFT code, with a search for lower electronic states, 2 runs (90 to 103 atoms): 38 to 64 s each on 16 vCPUs (AMD EPYC, Intel Xeon).", "searches for saddles and their ends with a learned potential, and not DFT (103 atoms): 24 s on one shared H100.", "rev-vdW-DF2 force constants of an adsorbate by finite differences in our DFT code, 3 runs (103 atoms): 499 to 590 s each on 16 vCPUs (AMD EPYC)."]}